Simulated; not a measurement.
{"formula": "Cu2InGaSe4", "space_group": "I-42m", "property": "electric field gradients and quadrupole couplings", "method": {"name": "r²SCAN", "program": "dft", "known_error": "In our tests on 74 crystals, 83 quadrupole couplings of various elements lay typically 10% from the measured ones, and within 25% four times in five, though small ones can be far off."}, "notes": ["The gradients are for atoms at rest. Vzz is the tensor's principal value of largest size. A coupling is the size of eQVzz/h, for the isotope's tabulated quadrupole moment Q (Stone, IAEA, INDC(NDS)-0833, 2021).", "Spin–orbit coupling is left out, which can move the gradients at and beside In. In our tests it moved some heavy elements' by next to nothing, and Bi's in Bi₂Se₃ by over half.", "The remaining notes are on the crystal's structure and ground state.", "r²SCAN puts Cu's and Ag's filled d levels too high, so such a compound's gap is typically 0.6 to 1.1 eV too narrow, and can close."], "values": {"sites": {"Cu": {"Vzz_1e21_V_per_m2": -0.95, "asymmetry": 0.0, "Vzz_axis": "along c", "isotope": "63Cu", "quadrupole_coupling_size_MHz": 5.05, "highest_NQR_line_MHz": 2.53}, "In": {"Vzz_1e21_V_per_m2": 2.5, "asymmetry": 0.0, "isotope": "115In", "quadrupole_coupling_size_MHz": 46.6, "highest_NQR_line_MHz": 7.77}, "Ga": {"Vzz_1e21_V_per_m2": -0.62, "asymmetry": 0.0, "isotope": "69Ga", "quadrupole_coupling_size_MHz": 2.57, "highest_NQR_line_MHz": 1.29}, "Se": {"Vzz_1e21_V_per_m2": -17.1, "asymmetry": 0.66}}}, "structure": {"cell": {"a": 5.708, "c": 11.356}, "sites": [["Cu", "4d", 0, 0.5, 0.25], ["In", "2a", 0, 0, 0], ["Ga", "2b", 0, 0, 0.5], ["Se", "8i", 0.2359, 0.2359, 0.3658]], "relaxed_in": "r²SCAN", "starting_structure": "a calculated one from the Alexandria database"}, "ground_state": {"method": "r²SCAN", "program": "dft", "energy_above_hull_meV_per_atom": 5, "magnetic_order": "none"}, "notes_on_the_results": {"notes": ["By Löwdin's projections, Cu's d orbitals hold 9.83 electrons, and dxy + dx²−y² − (dxz + dyz)/2 − dz² is −0.02, with z along the axis of Vzz. These counts move charge from anions to cations, so they compare only between sites with like neighbours, and to about 0.03 electron. A positive imbalance makes Vzz more positive, but uneven p orbitals, which aren't counted, often outweigh it."]}, "run_times": {"this_property": ["r²SCAN single point with electric field gradients (8 atoms, 200 k-points): 12 s on 4 vCPUs (Intel Xeon).", "r²SCAN single point (8 atoms, 200 k-points): 11 s on 4 vCPUs (AMD EPYC).", "Together these used 92 vCPU-seconds."]}}